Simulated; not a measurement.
{"material": "amorphous Hf₆₇Al₂₂Ti₁₁ oxide", "family": "amorphous high-κ oxides", "design": {"base": "Hf", "second": "Al", "second_percent": 22, "third": "Ti", "third_percent": 11, "fourth": null, "fourth_percent": 0, "nitrogen": 0}, "nominal_atomic_percent": {"Al": 7.61, "Hf": 23.18, "O": 65.4, "Ti": 3.81}, "method": "One cell of this glass, which learned potentials quenched from the melt and DFT then relaxed. One cell's values scatter about the glass's. Springs kept the hot anions from pairing. So fast a quench leaves more disorder than a real glass has, and the composition may really crystallise or unmix. VASP then calculated the cells in r²SCAN+rVV10 at one k-point, without spin. A learned potential proposes how the ions follow a strain or a field, and directions in which it slides are pinned. That can leave one cell's modulus a fifth too high. The moduli are Voigt's averages, an upper bound. Neighbours are counted within 1.32 times the cation's usual distance to its three nearest anions, and their means are over the cations. The mean bond length averages each kind of bond's median. The formation energy is from the elements' crystals and molecules, with no correction. The electrons' responses are plain r²SCAN's. The spectrum is of independent electrons on a finer mesh, with the empty bands raised by HSE06's shift. Tauc's line is fitted where α is 30,000 to 200,000 per cm, and no gap is given where it ends well below the cells' lowest transitions. The index is at 633 nm, from ε∞ in a finite field, with that spectrum's dispersion.", "check_against_measurements": {"summary": "Against measurements on dense films and bulk glasses of oxides and oxynitrides, this method's mean error, and its root-mean-square error in a change, were: density 1% low and 5% (45 cases); Young's modulus 18% low and 21% (29 cases); index 1% high and 3% (34 cases); dielectric constant κ 3% low and 37% (76 cases); Tauc gap 13% low and 23% (31 cases, and 1 with no value). Over amorphous materials of all sorts, they were 1% high and 2% for 50 bond lengths, and 1% high and 13% for 53 coordination numbers. No formation energy or thermal conductivity was compared.", "properties": {"density": {"bar": "met", "least_change_taken_as_resolved": "12%"}, "Young's modulus": {"bar": "missed, with an error in a change of 21% (23% among films), against a bar of 11% and 64% for predicting no change", "least_change_taken_as_resolved": "26%"}, "refractive index": {"bar": "missed, with an error in a change of 4.1% among films, against a bar of 3.5% and 19% for predicting no change", "least_change_taken_as_resolved": "7%"}, "dielectric constant κ": {"bar": "missed, with an error in a change of 37% (45% among films), against a bar of 15% and 90% for predicting no change", "least_change_taken_as_resolved": "57%"}, "Tauc gap": {"bar": "missed, with an error in a change of 23%, against a bar of 9% and 39% for predicting no change", "least_change_taken_as_resolved": "26%"}, "mean bond length": {"bar": "missed, with an error in a change of 2.7% among films, against a bar of 2% and 22% for predicting no change", "least_change_taken_as_resolved": "4%"}, "mean coordination number": {"bar": "missed, with an error in a change of 13% (15% among films), against a bar of 10% and 69% for predicting no change", "least_change_taken_as_resolved": "17%"}}}, "atoms_in_the_cell": {"Al": 8, "Hf": 24, "O": 68, "Ti": 4}, "density_g_per_cm3": 7.927, "youngs_modulus_gpa": 161.818, "mean_coordination": 6.083, "mean_bond_length_angstrom": 2.047, "formation_energy_ev_per_atom": -3.595, "bulk_modulus_gpa": 142.972, "shear_modulus_gpa": 61.698, "failures": [], "structure_from_the_learned_potential": {"cubic_cell_side_angstrom": 10.718, "positions_angstrom": {"Al": [[0.568, 3.68, 1.01], [4.121, 1.895, 3.526], [2.029, 0.13, 3.967], [5.477, 0.105, 1.955], [0.959, 0.137, 9.681], [6.437, 2.529, 5.582], [8.272, 4.423, 0.062], [8.85, 6.98, 0.697]], "Hf": [[3.297, 2.325, 10.41], [9.646, 1.299, 4.745], [10.221, 4.779, 6.139], [2.058, 3.971, 4.11], [9.347, 2.616, 8.476], [8.875, 1.134, 0.868], [5.655, 8.282, 7.7], [5.156, 5.816, 3.937], [2.556, 9.362, 7.247], [5.529, 3.885, 1.556], [7.353, 5.823, 6.434], [1.535, 2.22, 7.156], [4.159, 4.536, 6.898], [2.435, 7.387, 4.808], [9.423, 7.469, 8.495], [3.267, 9.133, 10.453], [7.876, 10.559, 7.11], [10.195, 8.804, 5.426], [6.892, 9.125, 10.57], [10.506, 6.259, 3.213], [4.845, 9.481, 4.65], [8.475, 3.726, 3.009], [5.088, 5.718, 9.622], [2.839, 6.203, 1.167]], "O": [[5.902, 4.25, 5.774], [6.362, 9.812, 3.288], [8.889, 5.341, 1.68], [0.433, 10.656, 4.942], [2.793, 9.629, 5.004], [4.688, 5.897, 1.969], [8.813, 8.452, 10.187], [2.047, 6.031, 3.009], [3.958, 3.786, 3.321], [0.348, 4.188, 2.721], [1.332, 5.121, 0.164], [1.491, 9.308, 9.02], [6.231, 9.624, 6.208], [2.348, 1.882, 3.925], [9.161, 5.076, 4.387], [7.909, 2.493, 4.607], [2.731, 3.434, 6.043], [6.496, 5.031, 0.156], [9.864, 3.181, 0.024], [0.352, 1.421, 8.682], [5.998, 7.55, 9.724], [4.095, 9.244, 8.616], [2.007, 8.202, 1.054], [0.261, 2.875, 5.407], [4.966, 9.63, 0.705], [1.211, 8.116, 6.381], [6.82, 9.81, 8.683], [1.003, 5.61, 5.074], [2.523, 0.59, 7.06], [7.554, 7.405, 7.658], [4.239, 7.756, 3.784], [0.537, 6.56, 8.612], [7.529, 7.928, 1.575], [6.564, 6.791, 4.925], [10.531, 10.632, 0.272], [2.522, 3.045, 8.741], [5.511, 6.124, 7.565], [9.347, 9.963, 2.346], [9.237, 1.403, 6.803], [1.374, 10.37, 2.44], [7.582, 2.986, 1.235], [9.496, 9.265, 7.388], [8.494, 4.129, 6.942], [8.335, 1.174, 9.486], [3.082, 5.574, 8.258], [6.664, 1.678, 7.187], [9.491, 6.633, 6.495], [8.602, 10.238, 5.082], [0.281, 3.97, 7.922], [9.008, 7.766, 4.047], [7.161, 0.134, 1.061], [1.881, 2.587, 1.004], [4.028, 0.029, 3.172], [4.996, 1.894, 1.908], [5.178, 1.601, 4.88], [5.218, 3.78, 8.48], [3.642, 7.045, 10.268], [7.738, 3.586, 9.269], [0.725, 8.042, 3.867], [3.949, 4.326, 0.185], [10.324, 7.441, 1.568], [5.248, 1.702, 10.073], [6.577, 4.478, 3.158], [3.582, 5.659, 5.225], [2.608, 0.393, 10.367], [4.038, 8.152, 6.359], [9.527, 1.912, 2.717], [8.911, 5.944, 9.935]], "Ti": [[1.46, 5.14, 8.975], [0.357, 9.29, 1.6], [8.02, 8.955, 3.052], [6.371, 2.384, 8.901]]}}, "structure_relaxed_by_dft": {"cubic_cell_side_angstrom": 10.658, "positions_angstrom": {"Al": [[0.625, 3.509, 1.052], [4.327, 2.139, 3.938], [2.234, 0.239, 4.129], [5.572, 0.188, 2.13], [0.992, 10.506, 9.655], [6.802, 3.181, 5.899], [8.12, 4.444, 0.003], [8.832, 6.983, 0.613]], "Hf": [[3.184, 2.233, 10.36], [9.571, 1.334, 4.734], [10.157, 4.769, 6.29], [1.958, 4.012, 4.136], [9.484, 2.148, 8.691], [9.014, 0.935, 0.996], [5.61, 8.14, 7.651], [4.994, 5.836, 3.719], [2.614, 9.326, 7.19], [5.447, 3.765, 1.445], [7.628, 6.256, 5.529], [1.425, 1.94, 6.8], [4.224, 4.465, 6.63], [2.288, 7.327, 4.76], [9.254, 7.274, 8.313], [3.379, 9.016, 10.406], [7.753, 10.52, 7.037], [10.102, 8.744, 5.472], [6.882, 9.135, 10.489], [10.383, 6.188, 3.111], [4.846, 9.123, 4.617], [8.398, 3.696, 2.926], [4.901, 5.672, 9.5], [2.716, 6.079, 1.067]], "O": [[6.024, 4.891, 5.498], [6.35, 9.758, 3.355], [8.838, 5.327, 1.573], [0.609, 0.247, 5.254], [2.767, 9.456, 4.982], [4.605, 5.865, 1.746], [8.738, 8.359, 10.01], [1.892, 5.952, 2.898], [3.903, 3.855, 3.247], [0.209, 4.122, 2.678], [1.211, 4.936, 0.052], [1.597, 9.02, 8.987], [6.136, 9.583, 6.169], [2.494, 1.983, 4.284], [8.997, 5.147, 4.298], [7.831, 2.555, 4.589], [2.404, 3.633, 6.199], [6.38, 4.847, 10.621], [10.08, 2.677, 0.054], [0.465, 0.939, 8.437], [5.887, 7.53, 9.721], [4.139, 9.239, 8.552], [2.089, 8.193, 1.163], [0.142, 2.985, 5.221], [4.955, 9.723, 0.814], [1.171, 8.109, 6.363], [6.771, 9.703, 8.591], [0.834, 5.622, 4.975], [2.826, 0.613, 6.986], [7.459, 7.201, 7.352], [3.912, 7.655, 3.548], [0.19, 5.88, 8.061], [7.516, 7.89, 1.518], [6.197, 7.299, 4.55], [10.609, 10.37, 0.388], [2.232, 2.841, 8.775], [5.135, 6.149, 7.587], [9.404, 9.9, 2.472], [9.174, 1.426, 6.786], [1.493, 10.437, 2.63], [7.659, 2.991, 1.134], [9.339, 9.189, 7.361], [8.193, 4.386, 6.57], [8.364, 0.82, 9.634], [2.982, 5.252, 8.22], [6.757, 1.79, 7.317], [9.548, 6.819, 6.226], [8.598, 10.19, 5.057], [0.135, 3.488, 7.784], [8.787, 7.674, 4.071], [7.223, 0.036, 1.231], [2.053, 2.567, 1.247], [4.192, 0.243, 3.636], [5.384, 1.944, 2.424], [5.038, 2.689, 5.511], [5.228, 3.734, 8.297], [3.43, 6.973, 10.1], [7.954, 3.449, 9.15], [0.619, 8.092, 3.767], [3.803, 4.274, 0.113], [10.295, 7.407, 1.498], [5.252, 2.061, 10.399], [6.537, 4.595, 2.951], [3.427, 5.586, 5.063], [2.595, 0.289, 10.339], [3.993, 8.021, 6.298], [9.473, 1.878, 2.756], [8.803, 5.899, 9.825]], "Ti": [[1.43, 4.67, 8.813], [0.578, 9.179, 1.864], [7.95, 8.936, 2.982], [6.372, 2.522, 8.971]]}}, "run_times": ["melt and quench on the learned potential PET-MAD-S 1.6 (with VASP's single points, to correct its pressure), 6 runs (101 to 104 atoms): 5,218 to 8,791 s each on 4 vCPUs (AMD EPYC).", "r²SCAN+rVV10 relaxation in VASP, 6 runs (101 to 104 atoms): 332 to 3,915 s each on 16 vCPUs (AMD EPYC).", "r²SCAN response to a field in VASP, 4 runs (101 to 104 atoms): 805 to 1,713 s each on 16 vCPUs (AMD EPYC, Intel Xeon).", "r²SCAN+rVV10 force constants in VASP, 4 runs (101 to 104 atoms): 644 to 1,142 s each on 16 vCPUs (AMD EPYC).", "r²SCAN+rVV10 elastic constants in VASP, 6 runs (101 to 104 atoms): 1,234 to 1,536 s each on 16 vCPUs (AMD EPYC, Intel Xeon).", "HSE06 levels in VASP, 4 runs (101 to 104 atoms): 154 to 357 s each on 16 vCPUs (AMD EPYC, Intel Xeon).", "r²SCAN optical spectrum in VASP, 4 runs (101 to 104 atoms): 533 to 831 s each on 16 vCPUs (AMD EPYC, Intel Xeon)."]}